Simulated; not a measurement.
{"formula": "Pb2VO2(SeO3)2Cl", "space_group": "P2_1", "property": "relaxed structure and ground state", "method": {"name": "PBEsol", "program": "VASP 6.6.1", "in_general": "The crystal is relaxed with density functional theory in VASP, a plane-wave PAW code, using PBEsol, a GGA functional, with spin. DFT starts from a learned potential's guess (PET-MAD or PET-OMat) where that lies near the starting structure, and from the starting structure too where the guess goes far. A few collinear magnetic orders are tried wherever a moment survives, and the relaxation keeps the starting symmetry unless such an order lowers it. All this is at 0 K, for perfectly ordered crystals, without zero-point energy, spin–orbit coupling, a Hubbard U or long-range dispersion forces. VASP gives the energies, forces and stresses, and our own optimiser moves the atoms and the cell, with the stress corrected for the finite cutoff.", "caveats": ["Spin–orbit coupling, which is left out, may narrow or close this gap. In our tests on 186 insulators with lead, pooled over methods from PBE and r²SCAN to hybrids and G₀W₀, it took 0.3 eV off the gap in the median, and up to 1.4."]}, "structure": {"cell": {"a": 8.339, "b": 5.28, "c": 10.651, "beta": 111.69}, "sites": [["Pb", "2a", 0.176, 0, 0.191], ["Pb", "2a", 0.2988, 0.4611, 0.5069], ["V", "2a", 0.352, 0.484, 0.9416], ["Se", "2a", 0.1314, 0.9704, 0.8047], ["Se", "2a", 0.4909, 0.454, 0.2719], ["Cl", "2a", 0.1289, 0.9478, 0.4529], ["O", "2a", 0.0838, 0.4172, 0.2599], ["O", "2a", 0.1324, 0.2503, 0.8883], ["O", "2a", 0.1869, 0.7486, 0.9399], ["O", "2a", 0.3238, 0.3814, 0.1242], ["O", "2a", 0.3361, 0.5366, 0.7863], ["O", "2a", 0.4198, 0.7163, 0.3319], ["O", "2a", 0.4392, 0.2306, 0.3715], ["O", "2a", 0.4703, 0.1613, 0.9622]], "relaxed_in": "PBEsol", "starting_structure": "a measured one from the Crystallography Open Database", "before_relaxation": {"space_group": "P2_1", "cell": {"a": 8.333, "b": 5.317, "c": 10.71, "beta": 111.7}, "sites": [["Pb", "2a", 0.1767, 0, 0.1829], ["Pb", "2a", 0.2927, 0.458, 0.5025], ["V", "2a", 0.3467, 0.4774, 0.9432], ["Se", "2a", 0.125, 0.9668, 0.808], ["Se", "2a", 0.4919, 0.4532, 0.2748], ["Cl", "2a", 0.1195, 0.9442, 0.4466], ["O", "2a", 0.0885, 0.4186, 0.2591], ["O", "2a", 0.1312, 0.2324, 0.8981], ["O", "2a", 0.174, 0.7419, 0.9349], ["O", "2a", 0.3269, 0.3834, 0.1282], ["O", "2a", 0.3293, 0.5123, 0.7878], ["O", "2a", 0.424, 0.7131, 0.3324], ["O", "2a", 0.4433, 0.233, 0.3738], ["O", "2a", 0.4784, 0.1561, 0.9692]]}}, "values": {"volume_Å3_per_atom": 15.56, "density_g_per_cm3": 6.0, "formation_energy_eV_per_atom": -1.387, "band_gap_eV": 1.39, "least_direct_gap_eV": 1.49, "magnetic_order": "none"}, "measured": ["Measured at an unlisted temperature: a = 8.333 Å, b = 5.317 Å, c = 10.710 Å and β = 111.70° (Cao et al., Inorganic Chemistry, 2014; COD 4340646). The relaxed volume is 1.2% smaller. In the measured cell, the relaxed fractional coordinates put every atom within 0.13 Å of its measured place."], "notes_on_the_results": {"notes": ["Relaxed Pb₂VO₂(SeO₃)₂Cl: space group P2_1, 28 atoms in the primitive cell, 15.56 Å³ per atom, 6.00 g/cm³", "Neighbours: Pb1 has 6 O at 2.53 to 3.02 Å and 1 Cl at 2.97 Å [1 more O at 3.12 Å]. Pb2 has 6 O at 2.49 to 2.90 Å and 2 Cl at 2.89 and 3.01 Å. V has 6 O at 1.63 to 2.11 Å [VO₆ octahedron, uneven bonds, angles 74 to 104°]. Se1 and Se2 have 3 O at 1.69 to 1.78 Å [SeO₃ trigonal pyramid]. Cl has 3 Pb (1 at 2.89, 1 at 2.97 and 1 at 3.01 Å). O1 has 1 Se at 1.69 Å and 2 Pb at 2.53 and 2.59 Å. O2 and O3 have 1 Se at 1.72 to 1.78 Å, 1 V at 1.96 to 2.10 Å (Se–O–V 117 to 119°) and 1 Pb at 2.73 to 3.02 Å. O4 has 1 Se at 1.72 Å, 1 V at 2.11 Å (Se–O–V 117°) and 1 Pb at 2.59 Å. O5 has 1 V at 1.63 Å and 1 Pb at 2.90 Å (V–O–Pb 162°). O6 and O7 have 1 Se at 1.72 to 1.74 Å and 3 Pb at 2.49 to 2.77 Å. O8 has 2 V at 1.73 and 1.94 Å (146° apart). The shortest V–V distance is 3.51 Å and Pb–Pb 3.97 Å.", "DFT ends in this structure both from the starting structure and from a learned potential's guess.", "Formation energy: −1.387 eV per atom, from fcc Pb (space group Fm-3m), bcc V (space group Im-3m), trigonal Se (space group P3_121), Cl₂ molecules and O₂ molecules.", "Magnetism: no moments survive from a start with parallel spins.", "Band gap (PBEsol): 1.39 eV, indirect, from a point near k = (0.07, 0.42, −0.35) to Γ. The least direct gap is 1.49 eV, at the zone-boundary point k = (0, 0, 0.5). Spin–orbit coupling, which is left out, may narrow or close this gap. In our tests on 186 insulators with lead, pooled over methods from PBE and r²SCAN to hybrids and G₀W₀, it took 0.3 eV off the gap in the median, and up to 1.4. Here k is in the reciprocal axes of the conventional cell."]}, "run_times": {"this_calculation": ["The learned potential PET-OMat, first guess at the structure, which DFT may not use (28 atoms): 10 s on 4 vCPUs (Intel Xeon).", "VASP, PBEsol single point, 3 runs (28 atoms): from 1.9 min (12 k-points, spin-polarised, light settings) to 2.9 min (50 k-points) on 32 vCPUs (AMD EPYC), summing to 7.1 min.", "The learned potential PET-OMat, finite-difference Hessian to precondition DFT's relaxation, 2 runs (28 atoms): 14 to 16 s each on 4 vCPUs (AMD EPYC).", "VASP, PBEsol relaxation, 2 runs (28 atoms): 4.2 min (9 k-points, 9 steps) and 7.8 min (12 k-points, 7 steps) on 32 vCPUs.", "VASP, PBEsol single point with band energies (28 atoms, 24 k-points, bands at 84 k-points): 13 min on 32 vCPUs (Intel Xeon).", "Together these used 17 vCPU-hours."]}}